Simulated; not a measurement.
{"formula": "La3MgC", "space_group": "C2/m", "property": "Bader charges", "method": {"name": "r²SCAN, with Bader's analysis of the density", "program": "our DFT code", "known_error": "In our tests on over 100 crystals, our DFT code's and VASP's mean charges of an element differed by 0.01 e in the median, and by about 0.3 e at most, in perchlorates, where our DFT code's match a calculation with all the electrons."}, "notes": ["Sites are numbered by element in the order of the structure's list, and are given only where an element's atoms differ by 0.05 e or more.", "A Bader charge is not an oxidation state: in a salt it's usually smaller, and in an alloy it also counts how the atoms share the space.", "Our own script averages the atoms' charges, and gives any maximum of the density on a bond between two like atoms of a non-metal or metalloid to those atoms.", "Electrons between the atoms, as in an electride, count as an atom's unless the density has a maximum there."], "structure": {"cell": {"a": 12.161, "b": 5.61, "c": 8.999, "beta": 111.18}, "sites": [["La", "4i", 0.1034, 0, 0.2053], ["La", "4i", 0.1482, 0, 0.6717], ["La", "4i", 0.3612, 0, 0.0705], ["Mg", "4i", 0.3987, 0, 0.5553], ["C", "4i", 0.1293, 0, 0.9357]], "relaxed_in": "r²SCAN", "starting_structure": "a calculated one from the Alexandria database"}, "values": {"mean_charges_e": {"La": 0.93, "Mg": -0.81, "C": -1.98}, "charges_of_unlike_sites_e": {"La1": 1.05, "La2": 0.67, "La3": 1.07}, "mean_basin_volumes_Å3": {"La": 29.9, "Mg": 34.3, "C": 19.0}}, "ground_state": {"method": "r²SCAN", "program": "our DFT code", "energy_above_hull_meV_per_atom": 64, "magnetic_order": "none"}, "run_times": {"this_property": ["Our DFT code, r²SCAN single point with Bader charges (10 atoms, 384 k-points): 24 s on 16 vCPUs (Intel Xeon)."]}}